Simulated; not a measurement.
{"formula": "AgPdSe2", "space_group": "R-3m", "property": "relaxed structure and formation energy", "method": {"name": "r²SCAN", "program": "dft", "known_error": "On compounds other than oxides and halides in our tests, it missed measured formation enthalpies by 0.06 eV per atom and volumes by 1.6% on average. Its competing phases and elements may have used any of our builds. Put on one zero, their energies agreed within 0.13 meV per atom in nine of ten, but about one magnetic run in fifty ended in another state."}, "notes": ["A learned potential took the relaxation's first steps, and DFT finished it. No distortion of lower symmetry was looked for, except any that an order of spins or orbitals brings, so the crystal may be unstable against one.", "The hull is built from a list of measured and predicted phases of these elements, in the same method. Most of those were relaxed by a learned potential and then loosely by DFT, which in a few left the potential's cell as it was.", "In our tests the cohesive energies of 22 transition metals missed by 0.4 eV per atom on average, and a compound carries its elements' errors in proportion.", "The states at the Fermi level are averaged over about 0.1 eV.", "The formation energy is relative to fcc Ag, fcc Pd (ferromagnetic in r²SCAN, unlike the real metal; the moments lower that metal by about 10 meV per Pd atom) and trigonal Se.", "Our list of phases has no other structure of this formula, so none was compared."], "structure": {"cell": {"a": 3.743, "c": 19.349}, "sites": [["Ag", "3a", 0, 0, 0], ["Pd", "3b", 0, 0, 0.5], ["Se", "6c", 0, 0, 0.2396]], "relaxed_in": "r²SCAN", "before_relaxation": {"source": "a calculated one from the Alexandria database", "space_group": "R-3m", "cell": {"a": 3.769, "c": 19.542}, "sites": [["Ag", "3a", 0, 0, 0], ["Pd", "3b", 0, 0, 0.5], ["Se", "6c", 0, 0, 0.2391]]}}, "values": {"formation_energy_eV_per_atom": -0.22, "energy_above_hull_meV_per_atom": 54, "cohesive_energy_eV_per_atom": 3.23, "band_gap_eV": 0.0, "states_at_fermi_level_per_eV_per_atom": 0.45, "unenhanced_sommerfeld_coefficient_mJ_per_K2_per_mol_of_atoms": 1.07, "density_g_per_cm3": 7.9, "volume_Å3_per_atom": 19.56, "magnetic_order": "none", "dimensions_of_bonding": 3, "is_polar": false, "nearest_neighbours_Å": {"Pd–Se": 2.58, "Ag–Se": 2.82}, "neighbours": {"Ag": "6 Se at 2.82 Å [AgSe₆ octahedron, angles 83 to 97°]", "Pd": "6 Se at 2.58 Å [PdSe₆ octahedron]", "Se": "3 Pd at 2.58 Å and 3 Ag at 2.82 Å"}, "shortest_distances_of_other_pairs_Å": {"Ag–Ag": 3.74, "Pd–Pd": 3.74, "Ag–Pd": 3.88}, "lowest_mixture_of_other_formulas": [{"formula": "PdSe2", "space_group": "Pbca", "share_of_atoms": 0.375, "formation_energy_eV_per_atom": -0.325, "structure_is_from": "the Materials Project"}, {"formula": "Ag2Pd3Se4", "space_group": "P2_1/c", "share_of_atoms": 0.375, "formation_energy_eV_per_atom": -0.317, "structure_is_from": "our own calculations"}, {"formula": "Ag2Se", "space_group": "P2_12_12_1", "share_of_atoms": 0.25, "formation_energy_eV_per_atom": -0.132, "structure_is_from": "the Materials Project"}], "energy_above_that_mixture_meV_per_atom": 54}, "notes_on_the_results": {"notes": ["Through its 6 Se, Ag shares edges with 6 Ag and 6 Pd, and corners with 6 Pd. Through its 6 Se, Pd shares edges with 6 Ag and 6 Pd, and corners with 6 Ag.", "No lower state came from starting with parallel or opposed spins."]}, "run_times": {"relaxation_and_ground_state": ["The learned potential PET-MAD, first guess at the structure, which DFT may not use (4 atoms): 15 s on 4 vCPUs (AMD EPYC).", "r²SCAN single point, 7 runs: from 6 s (4 atoms, 512 k-points, light settings) to 11 s (8 atoms, 256 k-points, spin-polarised, light settings) on 4 vCPUs (AMD EPYC), summing to 63 s.", "r²SCAN single point, 2 runs (8 atoms, spin-polarised, light settings): 9 s (256 k-points) and 11 s (250 k-points) on 16 vCPUs (AMD EPYC).", "r²SCAN relaxation (4 atoms, 500 k-points, 4 steps): 11 s on 4 vCPUs (AMD EPYC).", "r²SCAN relaxation (4 atoms, 2,916 k-points, 5 steps): 12 s on 16 vCPUs (AMD EPYC).", "r²SCAN single point with band energies (4 atoms, 578 k-points, bands at 300 k-points): 12 s on 4 vCPUs (AMD EPYC).", "Together these used 15 vCPU-minutes."]}}